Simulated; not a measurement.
{"formula": "Zr2Pd2Zn3", "space_group": "C2/m", "property": "Bader charges", "method": {"name": "r²SCAN, with Bader's analysis of the density", "program": "our DFT code", "known_error": "In our tests on over 100 crystals, our DFT code's and VASP's mean charges of an element differed by 0.01 e in the median, and by about 0.3 e at most, in perchlorates, where our DFT code's match a calculation with all the electrons."}, "notes": ["Sites are numbered by element in the order of the structure's list, and are given only where an element's atoms differ by 0.05 e or more.", "A Bader charge is not an oxidation state: in a salt it's usually smaller, and in an alloy it also counts how the atoms share the space.", "Our own script averages the atoms' charges, and gives any maximum of the density on a bond between two like atoms of a non-metal or metalloid to those atoms.", "Electrons between the atoms, as in an electride, count as an atom's unless the density has a maximum there."], "structure": {"cell": {"a": 9.183, "b": 4.313, "c": 6.321, "beta": 110.39}, "sites": [["Zr", "4i", 0.3548, 0, 0.2355], ["Pd", "4i", 0.351, 0, 0.7953], ["Zn", "2a", 0, 0, 0], ["Zn", "4i", 0.1103, 0, 0.4316]], "relaxed_in": "r²SCAN", "starting_structure": "a calculated one from the Alexandria database"}, "values": {"mean_charges_e": {"Zr": 1.57, "Pd": -1.32, "Zn": -0.17}, "charges_of_unlike_sites_e": {"Zn1": 0.0, "Zn2": -0.25}, "mean_basin_volumes_Å3": {"Zr": 15.1, "Pd": 21.1, "Zn": 15.0}}, "ground_state": {"method": "r²SCAN", "program": "our DFT code", "energy_above_hull_meV_per_atom": 19, "magnetic_order": "none"}, "run_times": {"this_property": ["Our DFT code, r²SCAN single point with Bader charges (7 atoms, 810 k-points): 15 s on 16 vCPUs (AMD EPYC)."]}}